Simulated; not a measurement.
{"formula": "Zr4Fe7Ge6", "space_group": "Im-3m", "property": "orbital make-up of the electronic states", "method": {"name": "r²SCAN, with Löwdin's projections of the states", "program": "our DFT code", "known_error": "In our tests on 61 crystals, our DFT code and VASP agreed within 0.05 eV on a centre and 1 point on a share nine times in ten, but another choice of orbitals often changes a share by 10 to 60% of itself, and typically moves a centre by 0.1 eV, or by 0.3 for an early metal's d and 0.7 for a metal's p."}, "notes": ["Our DFT code projects the states on free atoms' orbitals, made orthogonal by Löwdin's method, and our own script averages over energy, so counts and shares are approximate.", "A shell's centre is the mean energy of the middle 80% of its filled states, over all its element's atoms, and its marks are the means around their 10% and 90% points. Its count includes its share of the bonds, so a formally empty shell has one too.", "Energies are from the Fermi level, and states are counted down to −12 eV, or −17 for Zr 4d, Ge 4s and Ge 4p. A shell may have gaps between its marks, so its centre is a mean and needn't be a level. Weight in a distant band can pull a mark far out, and the centre too.", "Densities of states are of both spins, and are converged to about 5%, except beside narrow peaks and in dips. Those at the Fermi level are averaged over about 0.1 eV, so beside a steep edge they take in its tail.", "The rest of the states lies in shells that aren't named, such as most elements' outer s, or in no orbital, as between the atoms. Most metals' empty p shells aren't projected on, so their neighbours' counts and shares take in part of that weight.", "The remaining notes are on the crystal's structure and ground state.", "r²SCAN puts the magnetic metals Cr, Fe and Co too low in energy beside many of their compounds, so one that has been made can seem unstable, most of all where that element is among its competing phases.", "r²SCAN can give a metal moments that are too large, or that the real one lacks, and can choose the wrong order."], "caution": "The crystal's structure or ground state is in some doubt; see the notes after the results.", "values": {"filled_shells": {"Zr 4d": {"electrons_per_atom": 3.2, "centre_eV": -2.45, "lower_mark_eV": -6.3, "upper_mark_eV": -0.6}, "Fe 3d": {"electrons_per_atom": 6.8, "centre_eV": -2.32, "lower_mark_eV": -4.2, "upper_mark_eV": -0.5}, "Ge 4s": {"electrons_per_atom": 1.4, "centre_eV": -9.3, "lower_mark_eV": -10.9, "upper_mark_eV": -5.0}, "Ge 4p": {"electrons_per_atom": 3.1, "centre_eV": -3.54, "lower_mark_eV": -6.1, "upper_mark_eV": -1.2}}, "states_at_the_fermi_level_per_eV_per_atom": 0.37, "mean_states_per_eV_per_atom_in_ranges_from_the_fermi_level": {"−1.5 to 0 eV": 0.86, "−0.3 to 0 eV": 0.52, "0 to 0.3 eV": 0.51, "0 to 1.5 eV": 0.56}, "shares_at_the_fermi_level_percent": {"Fe 3d": 64, "Zr 4d": 18, "Ge 4p": 12, "Ge 4s": 1, "the rest": 6}, "states_at_the_fermi_level_per_eV_per_atom_of_its_element": {"Zr 4d": 0.28, "Fe 3d": 0.57, "Ge 4s": 0.009, "Ge 4p": 0.12}}, "structure": {"cell": {"a": 8.007}, "sites": [["Zr", "8c", 0.25, 0.25, 0.25], ["Fe", "2a", 0, 0, 0], ["Fe", "12d", 0.25, 0, 0.5], ["Ge", "12e", 0.3158, 0, 0]], "relaxed_in": "r²SCAN", "starting_structure": "a calculated one from the Alexandria database"}, "ground_state": {"method": "r²SCAN", "program": "our DFT code", "energy_above_hull_meV_per_atom": 71, "magnetic_order": "antiferromagnetic"}, "notes_on_the_results": {"notes": ["Within 1.5 eV of the Fermi level the density of states, per eV and atom and averaged over about 0.1 eV, is highest (1.08) at −0.50 eV. Within 1.5 eV of the Fermi level it is lowest (0.37) at the Fermi level.", "The remaining notes are on the crystal's structure and ground state.", "A non-collinear magnetic order, of which none was calculated, is likely to be lower.", "In its magnetic order, a distortion strains the crystal by up to 0.4% and shifts atoms by up to 0.01 Å, which is averaged out in the structure that is given."]}, "run_times": {"this_property": ["Our DFT code, r²SCAN single point with density of states (34 atoms, 5×5×5 k-mesh, 576-point k-mesh for the density of states, spin-polarised): 6.4 min on 16 vCPUs (AMD EPYC)."]}}